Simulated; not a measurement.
{"formula": "ZnCo2Se4", "space_group": "Fd-3m", "property": "Seebeck coefficient against doping and temperature", "of": {"carriers": "holes"}, "method": {"name": "Boltzmann equation at a constant relaxation time, on HSE06's bands with spin–orbit coupling, as our own script fitted them to its levels and r²SCAN's", "program": "The DFT code and BoltzTraP2 26.3.1", "known_error": "In our tests on 16 doped crystals with gaps under 1 eV in r²SCAN, it missed 66 measured coefficients by 20 μV/K in the median, and nine in ten by under 70."}, "notes": ["BoltzTraP2 interpolated the bands from 84 k-points that symmetry leaves distinct, and misses further points near the edges by about 2 meV.", "Each mass is that of one parabolic band with as many holes and the same conductivity or Seebeck coefficient. Those are of the holes alone, and count the undoped crystal's own among them.", "While one sign of carrier conducts, the coefficient depends on how the relaxation time changes with energy, and not on its length. The second set of values has scattering in proportion to the density of states, which in doped crystals missed measurements by more, nearly always falling short, and sometimes had the wrong sign.", "The highest power factor is sought among the dopings of 10¹⁷ to 10²¹ per cm³ that give the coefficient the carriers' own sign, and leave the Fermi level within 0.5 eV of the gap.", "Doping only moves the Fermi level in the static crystal's bands, which is crude at 10²¹ per cm³. Phonon drag and polarons are left out, and whether the crystal can be so doped or so heated isn't calculated."], "caution": "Some of these results are doubtful; see the notes after them.", "structure": {"origin_choice": 2, "cell": {"a": 10.116}, "sites": [["Zn", "8a", 0.125, 0.125, 0.125], ["Co", "16d", 0.5, 0.5, 0.5], ["Se", "32e", 0.2644, 0.2644, 0.2644]], "relaxed_in": "r²SCAN", "starting_structure": "a calculated one from the Alexandria database"}, "values": {"net_doping_per_cm3": [1e+18, 1e+19, 1e+20, 1e+21], "seebeck_coefficient_microvolt_per_K": {"300 K": [524, 327, 144, 32], "600 K": [606, 410, 217, 66], "900 K": [195, 443, 264, 100]}, "seebeck_coefficient_with_scattering_by_density_of_states_microvolt_per_K": {"300 K": [481, 287, 116, 10], "600 K": [568, 371, 182, 29], "900 K": [450, 411, 221, 51]}, "conductivity_over_relaxation_time_1e18_per_ohm_m_s": {"300 K": [0.033, 0.33, 3.3, 32], "600 K": [0.033, 0.33, 3.3, 31], "900 K": [0.078, 0.34, 3.3, 31]}, "undoped_seebeck_coefficient_microvolt_per_K": {"600 K": -103, "900 K": -73}, "undoped_seebeck_coefficient_with_scattering_by_density_of_states_microvolt_per_K": {"600 K": 475, "900 K": 347}, "undoped_conductivity_over_relaxation_time_1e18_per_ohm_m_s": {"600 K": 0.0021, "900 K": 0.071}, "undoped_carriers_of_each_sign_per_cm3": {"600 K": 3e+16, "900 K": 1.1e+18}, "fermi_level_below_the_valence_band_top_eV": {"300 K": [-0.09, -0.03, 0.05, 0.3], "600 K": [-0.24, -0.12, 0.02, 0.29], "900 K": [-0.36, -0.22, -0.03, 0.27]}, "conductivity_mass_in_electron_masses": {"300 K": [0.85, 0.85, 0.84, 0.88], "600 K": [0.84, 0.84, 0.84, 0.9], "900 K": [0.86, 0.86, 0.86, 0.92]}, "seebeck_mass_in_electron_masses": {"300 K": [1.3, 1.3, 1.2, 1.1], "600 K": [1.2, 1.2, 1.2, 1.1], "900 K": [1.2, 1.2, 1.2, 1.2]}, "highest_power_factor_over_relaxation_time_1e10_W_per_m_K2_s": {"300 K": 7.0, "600 K": 18, "900 K": 31}, "doping_at_that_power_factor_per_cm3": {"300 K": 1e+20, "600 K": 3e+20, "900 K": 5e+20}, "seebeck_coefficient_at_that_power_factor_microvolt_per_K": {"300 K": 139, "600 K": 144, "900 K": 140}, "gap_of_these_bands_eV": 0.91}, "ground_state": {"method": "r²SCAN", "program": "dft", "energy_above_hull_meV_per_atom": 24, "magnetic_order": "none"}, "notes_on_the_results": {"notes": ["The bands are r²SCAN's, corrected by a fit to HSE06's own levels at 33 k-points. Near the edges the fit misses a point that is left out of it by about 6 meV, on average.", "The bands have a gap of 0.91 eV, against a gap of 0.34 eV in r²SCAN with spin–orbit coupling. HSE06 was made self-consistent on a thin k-mesh, which can widen a narrow gap by about 0.05 eV.", "Within 0.3 eV of their top, the valence bands have maxima at Γ (one valley, shared by 2 bands).", "The undoped crystal's own electrons and holes change the coefficient by 10 μV/K or more up to 10¹⁹ per cm³ at 900 K, and the second set's often at heavier doping and lower temperature too. Those values hang on the gap, and on giving electrons and holes the same relaxation time.", "The undoped values hang on the gap, and the coefficient above all on the assumption that electrons and holes have the same relaxation time. At 600 and 900 K the two sets disagree even in its sign, so the bands alone don't settle it. At 600 K they hold only for a perfect crystal, since a real one's defects can outnumber so few carriers. At 300 K the gap is too wide for the sums to give them.", "The remaining notes are on the crystal's structure and ground state.", "In r²SCAN, a gap as narrow as this crystal's is often half the real one, or less."]}, "run_times": {"this_property": ["r²SCAN+SOC single point with band energies, 8 runs (14 atoms, 4×4×4 k-mesh): from 11 s (bands at 3 k-points) to 28 s (bands at 38 k-points) on 16 vCPUs, summing to 2.2 min.", "Gaussian-process model of a hybrid's correction to the bands, 3 runs: 1 s each on 4 vCPUs, summing to 3 s.", "HSE06+SOC single point with band energies, 4 runs (14 atoms, 16 k-points, light settings): from 45 s (bands at 6 k-points) to 94 s (bands at 9 k-points) on 32 vCPUs, summing to 4.4 min.", "BoltzTraP2, band interpolation and Boltzmann transport (14 atoms, 10 bands, 84 irreducible k-points): 4 s on 4 vCPUs (AMD EPYC).", "BoltzTraP2, band interpolation and search for valleys (14 atoms, 10 bands, 84 irreducible k-points): 2 s on 4 vCPUs (AMD EPYC).", "Together these used 2.9 vCPU-hours."]}}